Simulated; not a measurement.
{"formula": "Ag2Sc2GeO6", "space_group": "C2/m", "property": "phonon spectrum", "method": {"name": "harmonic phonons by finite displacements in r²SCAN", "program": "The DFT code for the forces and phonopy 4.13 for the interpolation, with our own scripts for the force constants and sums", "known_error": "In our tests of r²SCAN on insulators without moments, the highest optical frequency at Γ, without any longitudinal shift, was typically 1.3% from the measured one (91 crystals) and the entropy at 298 K 1.2% (62), with nine in ten within about 6 and 4%, but one soft polar mode was 30% too low."}, "notes": ["The force constants are from frozen waves at 6 distinct wavevectors, on a superlattice that is at least 10 Å across.", "The LO–TO splitting is from Born charges and ε∞ found by perturbation theory with r²SCAN.", "The optical frequencies at Γ are without the shift of the longitudinal modes.", "The sums over the modes are given whether or not the crystal survives to each temperature, and leave out anharmonicity and thermal expansion.", "An instability between the calculated wavevectors could be missed, as could a weak one to a uniform strain.", "The Debye temperature is that of a Debye spectrum with the same mean frequency, and can lie far from the usual one, which rests on the sound waves.", "The dispersion's lines are in the reciprocal axes of the conventional cell, and run from Γ up to the wave that doubles the primitive cell. A point with * is interpolated, which is least sure for the lowest branches, and can make a real mode imaginary. At ζ = 0 the longitudinal modes have their shift for that direction.", "Wavevectors q are in the reciprocal axes of the conventional cell. After ≡ comes the shortest equivalent one.", "The remaining notes are on the crystal's structure and ground state.", "r²SCAN puts Cu's and Ag's filled d levels too high, so such a compound's gap is typically 0.8 to 1.5 eV too narrow, and can close."], "values": {"has_imaginary_modes": false, "highest_frequency_cm-1": 691, "optical_frequencies_at_gamma_cm-1": [54, 73, 80, 92, 99, 155, 163, 240, 321, 322, 335, 338, 346, 351, 374, 374, 394, 410, 424, 426, 442, 480, 490, 505, 560, 578, 584, 598, 608, 641], "highest_longitudinal_frequency_at_gamma_cm-1": 691, "frequencies_at_zone_boundary_cm-1": {"q = (0, 0, 1/2)": [21, 28, 51, 58, 62, 89, 99, 158, 162, 170, 172, 313, 323, 328, 340, 343, 350, 374, 382, 391, 407, 415, 416, 459, 478, 492, 512, 546, 590, 598, 613, 668, 670], "q = (1, 0, 0) ≡ (0, 1, 0)": [51, 56, 57, 66, 88, 89, 131, 173, 200, 209, 222, 240, 260, 304, 329, 355, 359, 379, 384, 407, 411, 434, 447, 473, 491, 545, 561, 567, 571, 584, 608, 636, 636], "q = (1/2, 1/2, 0)": [53, 56, 62, 82, 89, 104, 141, 176, 186, 193, 206, 240, 270, 310, 337, 354, 358, 376, 377, 400, 406, 431, 453, 470, 478, 520, 523, 580, 589, 610, 619, 622, 647], "q = (1/2, 1/2, 1/2)": [53, 56, 59, 85, 106, 121, 169, 171, 188, 189, 198, 207, 266, 312, 337, 358, 364, 376, 382, 397, 412, 436, 448, 453, 473, 527, 528, 569, 594, 605, 608, 624, 654], "q = (1, 0, 1/2) ≡ (0, 1, 1/2)": [55, 62, 64, 81, 128, 157, 164, 165, 168, 183, 209, 211, 269, 299, 319, 351, 365, 369, 392, 405, 411, 438, 451, 476, 482, 533, 548, 554, 574, 581, 596, 649, 655]}, "dispersion_cm-1": {"(ζ, 0, 0)": {"ζ = 0": [0, 0, 0, 54, 74, 80, 92, 99, 155, 165, 240, 321, 335, 337, 338, 346, 351, 374, 394, 408, 424, 426, 442, 456, 490, 505, 533, 578, 584, 598, 608, 641, 649], "ζ = 1/2*": [52, 56, 61, 78, 91, 109, 142, 161, 184, 191, 211, 242, 267, 327, 343, 351, 355, 367, 390, 395, 415, 436, 444, 444, 506, 506, 522, 581, 589, 611, 619, 626, 645], "ζ = 1": [51, 56, 57, 66, 88, 89, 131, 173, 200, 209, 222, 240, 260, 304, 329, 355, 359, 379, 384, 407, 411, 434, 447, 473, 491, 545, 561, 567, 571, 584, 608, 636, 636]}, "(0, ζ, 0)": {"ζ = 0": [0, 0, 0, 54, 73, 80, 92, 99, 155, 163, 240, 321, 322, 335, 338, 346, 374, 374, 394, 410, 424, 426, 442, 480, 490, 503, 560, 575, 578, 598, 608, 615, 641], "ζ = 1/2*": [26, 47, 56, 60, 90, 103, 109, 132, 160, 190, 235, 261, 275, 332, 345, 359, 368, 379, 382, 413, 418, 431, 436, 486, 488, 533, 551, 564, 583, 593, 608, 619, 643], "ζ = 1": [51, 56, 57, 66, 88, 89, 131, 173, 200, 209, 222, 240, 260, 304, 329, 355, 359, 379, 384, 407, 411, 434, 447, 473, 491, 545, 561, 567, 571, 584, 608, 636, 636]}, "(0, 0, ζ)": {"ζ = 0": [0, 0, 0, 54, 74, 80, 92, 99, 155, 164, 242, 321, 323, 335, 338, 346, 351, 374, 382, 394, 411, 424, 426, 442, 480, 490, 505, 578, 584, 590, 598, 641, 690], "ζ = 1/4*": [13, 14, 57, 67, 68, 88, 92, 100, 156, 165, 224, 317, 322, 332, 338, 348, 348, 374, 383, 394, 412, 413, 422, 452, 478, 492, 509, 557, 590, 598, 604, 650, 685], "ζ = 1/2": [21, 28, 51, 58, 62, 89, 99, 158, 162, 170, 172, 313, 323, 328, 340, 343, 350, 374, 382, 391, 407, 415, 416, 459, 478, 492, 512, 546, 590, 598, 613, 668, 670]}}, "density_of_states": {"bin_width_cm-1": 40, "percent_of_modes": [1, 10, 8, 5, 7, 5, 3, 2, 9, 10, 9, 5, 6, 3, 7, 7, 3, 0]}, "mean_frequency_cm-1": 342, "mean_frequency_by_element_cm-1": {"Ag": 107, "Sc": 276, "Ge": 264, "O": 456}, "debye_temperature_of_the_mean_frequency_K": 657, "widest_gap_cm-1": 0, "zero_point_energy_meV_per_atom": 63.6, "vibrational_free_energy_meV_per_atom": {"50 K": 63, "100 K": 61, "200 K": 50, "298 K": 32, "600 K": -61, "1000 K": -239}, "vibrational_entropy_J_per_K_mol_atoms": {"50 K": 2.4, "100 K": 6.4, "200 K": 14.4, "298 K": 21.4, "600 K": 36.5, "1000 K": 48.7}, "isochoric_heat_capacity_J_per_K_mol_atoms": {"50 K": 4.0, "100 K": 8.1, "200 K": 15.3, "298 K": 19.3, "600 K": 23.3, "1000 K": 24.3}, "isochoric_specific_heat_at_298_K_J_per_g_K": 0.448, "mean_on_site_force_constant_N_per_m": {"Ag": 125, "Sc": 255, "Ge": 384, "O": 213}, "rms_displacement_along_one_axis_at_298_K_Å": {"Ag": 0.119, "Sc": 0.087, "Ge": 0.071, "O": 0.084}, "rms_displacement_along_one_axis_at_0_K_Å": {"Ag": 0.045, "Sc": 0.044, "Ge": 0.035, "O": 0.053}, "rms_displacement_by_axis_at_298_K_Å": {"Ag": {"a": 0.145, "b": 0.121, "c": 0.091}, "Sc": {"a": 0.067, "b": 0.065, "c": 0.118}, "Ge": {"a": 0.062, "b": 0.063, "c": 0.085}, "O": {"a": 0.08, "b": 0.079, "c": 0.092}}}, "structure": {"cell": {"a": 5.334, "b": 9.336, "c": 6.272, "beta": 99.34}, "sites": [["Ag", "4g", 0, 0.1589, 0], ["Sc", "4h", 0, 0.3379, 0.5], ["Ge", "2c", 0, 0, 0.5], ["O", "4i", 0.3304, 0, 0.6522], ["O", "8j", 0.1175, 0.1554, 0.3346]], "relaxed_in": "r²SCAN", "starting_structure": "a calculated one from the Alexandria database"}, "ground_state": {"method": "r²SCAN", "program": "dft", "energy_above_hull_meV_per_atom": 88, "magnetic_order": "none"}, "notes_on_the_results": {"notes": ["The zone's boundary is listed only where a wave doubles the cell. The softest mode there has 37% of its kinetic energy on O, 35% on Sc and 29% on Ge, and moves the atoms mostly along a.", "The spectrum has no gap wider than 6 cm⁻¹."]}, "run_times": {"this_property": ["r²SCAN single point (11 atoms, 192 k-points): 29 s on 4 vCPUs (Intel Xeon).", "r²SCAN single point, 90 runs: from 8 s (11 atoms, 192 k-points) to 51 s (22 atoms, 96 k-points) on 16 vCPUs, summing to 42 min.", "r²SCAN DFPT permittivity and Born charges with their ground state (11 atoms, 100 k-points, further k-points of its own for the field's response): 15 s on 16 vCPUs (Intel Xeon).", "phonopy, phonon spectrum and thermal properties from given force constants (11 atoms): 5 s on 4 vCPUs (AMD EPYC).", "phonopy, phonon density of states from given force constants (11 atoms): 3 s on 4 vCPUs (AMD EPYC).", "phonopy, phonon dispersion from given force constants (11 atoms): 1 s on 4 vCPUs (AMD EPYC).", "Together these used 11 vCPU-hours."]}}